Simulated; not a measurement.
{"material": "amorphous Sb₄₆As₂₁Se₃₃", "family": "infrared chalcogenide glasses", "design": {"base": "Sb", "second": "As", "second_percent": 21, "third": "Se", "third_percent": 33, "fourth": null, "fourth_percent": 0}, "nominal_atomic_percent": {"As": 21.0, "Sb": 46.0, "Se": 33.0}, "method": "One cell of this glass, which learned potentials quenched from the melt and DFT then relaxed. One cell's values scatter about the glass's. The melts were cooled under a load, which was chosen to bring six trial glasses near their measured densities. So fast a quench leaves more disorder than a real glass has, and the composition may really crystallise or unmix. VASP then calculated the cells in r²SCAN+rVV10 at one k-point, without spin. A cell counts as relaxed if no force is over 0.15 eV/Å. A learned potential proposes how the ions follow a strain or a field, and directions in which it slides are pinned. That can leave one cell's modulus a fifth too high. The moduli are Voigt's averages, an upper bound. Neighbours are counted within 0.4 Å of the sum of their covalent radii but not across four-membered rings, and their means are over the atoms. The mean bond length averages each kind of bond's median. The formation energy is from the elements' crystals and molecules, whose runs had their own cutoff and k-meshes, with no correction. The electrons' responses are plain r²SCAN's. The spectrum is of independent electrons on a finer mesh, with the empty bands raised by HSE06's shift. Tauc's line is fitted where α is 100,000 to 400,000 per cm. The index is at 1550 nm, from that spectrum alone. The index leaves out the defects' absorption, below the Tauc gap or under 0.25 eV in r²SCAN. A nearly gapless cell's index can be a fifth from the others'.", "check_against_measurements": {"summary": "Against measurements on chalcogenide films and glasses, this method's mean error, and its root-mean-square error in a change, were: density 3% low and 4% (32 cases, and 1 with no value); Young's modulus 14% low and 20% (32 cases); index 7% high and 11% (18 cases); dielectric constant κ 4% high and 24% (8 cases, and 2 with no value); Tauc gap 22% low and 29% (27 cases). Over amorphous materials of all sorts, they were 1% high and 2% for 50 bond lengths, and 1% high and 13% for 53 coordination numbers. Between like materials the Tauc gap did no better than predicting no change. There were too few cases to judge dielectric constant κ. No formation energy or thermal conductivity was compared.", "properties": {"density": {"bar": "met", "least_change_taken_as_resolved": "10%"}, "Young's modulus": {"bar": "missed, with an error in a change of 20%, against a bar of 13% and 44% for predicting no change", "least_change_taken_as_resolved": "22%"}, "refractive index": {"bar": "missed, with an error in a change of 11%, against a bar of 3.5% and 22% for predicting no change", "least_change_taken_as_resolved": "13%"}, "mean bond length": {"bar": "missed, with an error in a change of 2.7% among films, against a bar of 2% and 22% for predicting no change", "least_change_taken_as_resolved": "4%"}, "mean coordination number": {"bar": "missed, with an error in a change of 13% (15% among films), against a bar of 10% and 69% for predicting no change", "least_change_taken_as_resolved": "17%"}}, "failed": {"Tauc gap, between like materials": "an error in a change of 29%, against a bar of 9% and 24% for predicting no change"}}, "atoms_in_the_cell": {"As": 21, "Sb": 45, "Se": 32}, "density_g_per_cm3": 5.451, "youngs_modulus_gpa": 24.691, "mean_coordination": 2.898, "mean_bond_length_angstrom": 2.693, "formation_energy_ev_per_atom": -0.02, "bulk_modulus_gpa": 19.852, "shear_modulus_gpa": 9.55, "failures": [], "structure_from_the_learned_potential": {"cubic_cell_side_angstrom": 14.109, "positions_angstrom": {"As": [[4.836, 3.734, 1.898], [3.727, 0.63, 1.164], [10.543, 3.642, 7.794], [5.516, 13.547, 10.958], [5.893, 2.847, 12.705], [7.456, 8.983, 0.624], [5.897, 1.813, 0.825], [5.024, 11.861, 0.142], [10.99, 4.613, 0.712], [7.049, 13.622, 12.886], [2.332, 2.204, 4.638], [13.165, 4.168, 1.721], [9.577, 1.388, 8.111], [3.725, 12.413, 12.256], [4.407, 1.626, 11.193], [6.284, 10.099, 12.89], [10.015, 7.36, 7.253], [6.113, 5.439, 0.717], [11.895, 13.062, 3.231], [12.679, 3.917, 8.842], [8.139, 11.599, 12.014]], "Sb": [[0.492, 6.148, 0.412], [6.015, 3.408, 4.24], [10.237, 6.825, 1.985], [14.046, 2.746, 6.868], [7.446, 2.368, 9.473], [4.427, 3.66, 7.975], [11.902, 6.278, 4.255], [10.745, 0.397, 10.255], [2.247, 2.801, 2.004], [6.508, 12.244, 7.623], [2.108, 6.438, 9.823], [10.653, 8.362, 12.51], [12.57, 2.461, 11.096], [1.879, 7.96, 4.897], [2.532, 0.714, 12.846], [13.458, 1.785, 0.505], [7.468, 8.159, 7.637], [7.807, 9.565, 3.895], [1.365, 12.774, 1.963], [13.932, 7.401, 8.265], [13.296, 11.067, 1.106], [10.648, 0.182, 5.36], [1.39, 10.796, 11.601], [4.676, 5.617, 12.494], [10.056, 11.087, 13.829], [8.347, 6.799, 13.438], [12.699, 12.848, 8.923], [2.498, 0.076, 7.211], [0.368, 5.149, 11.84], [8.85, 4.915, 9.487], [3.358, 10.369, 8.199], [5.189, 7.737, 1.72], [8.307, 1.773, 12.168], [11.19, 9.291, 8.722], [10.445, 4.301, 11.874], [11.862, 11.621, 11.646], [3.525, 4.504, 5.31], [11.358, 2.682, 4.067], [8.314, 12.897, 2.423], [9.635, 4.723, 5.199], [13.269, 11.41, 4.983], [6.014, 6.927, 5.422], [1.308, 9.404, 0.007], [9.59, 2.626, 1.785], [4.645, 0.887, 4.477]], "Se": [[3.89, 7.929, 13.579], [1.618, 12.111, 4.433], [9.893, 10.978, 3.211], [8.092, 0.013, 4.687], [13.506, 0.174, 6.74], [13.769, 12.956, 12.713], [13.304, 9.485, 3.264], [0.63, 6.025, 6.161], [13.701, 0.637, 2.936], [10.979, 1.008, 0.248], [10.707, 11.741, 7.669], [6.699, 5.01, 7.16], [2.482, 6.204, 3.062], [6.888, 6.681, 11.305], [3.868, 7.787, 6.747], [2.455, 12.798, 9.341], [10.839, 8.432, 5.28], [5.791, 10.484, 9.356], [8.113, 10.426, 6.41], [13.196, 9.334, 11.462], [6.231, 11.435, 3.003], [11.818, 6.329, 11.025], [4.449, 11.895, 6.121], [1.802, 2.3, 8.633], [5.119, 1.208, 7.13], [12.478, 7.724, 0.553], [8.068, 5.616, 3.16], [3.035, 8.733, 10.599], [2.358, 3.866, 13.196], [9.205, 9.125, 10.326], [0.555, 9.7, 7.442], [3.249, 10.652, 1.381]]}}, "structure_relaxed_by_dft": {"cubic_cell_side_angstrom": 14.29, "positions_angstrom": {"As": [[4.998, 3.711, 1.756], [3.738, 0.674, 1.046], [10.814, 3.867, 7.961], [5.552, 13.68, 11.037], [6.047, 2.829, 12.743], [7.555, 9.113, 0.636], [5.964, 1.747, 0.67], [5.036, 11.977, 0.21], [11.016, 4.679, 0.816], [7.15, 13.758, 12.903], [2.36, 2.344, 4.576], [13.219, 4.247, 1.826], [9.781, 1.606, 8.106], [3.78, 12.578, 12.433], [4.487, 1.627, 11.272], [6.216, 10.179, 13.158], [10.339, 7.592, 7.31], [6.463, 5.357, 0.592], [11.988, 13.281, 3.222], [12.971, 3.95, 9.065], [8.113, 11.594, 12.143]], "Sb": [[0.225, 6.31, 0.494], [6.228, 3.215, 4.048], [10.202, 6.91, 2.043], [14.244, 2.715, 7.052], [7.594, 2.507, 9.455], [4.614, 3.749, 7.949], [12.021, 6.473, 4.197], [10.886, 0.48, 10.246], [2.335, 2.887, 1.913], [6.538, 12.31, 7.809], [2.213, 6.684, 10.16], [10.826, 8.448, 12.561], [12.633, 2.495, 11.291], [1.857, 8.005, 5.376], [2.588, 0.75, 12.919], [13.465, 1.889, 0.526], [7.797, 8.357, 7.965], [8.058, 9.548, 4.128], [1.34, 13.02, 1.901], [14.121, 7.463, 8.627], [13.495, 11.224, 1.103], [10.686, 0.132, 5.377], [1.316, 11.143, 11.781], [4.824, 5.667, 12.697], [10.082, 11.222, 13.958], [8.415, 7.027, 13.456], [12.915, 13.094, 9.025], [2.606, 0.056, 7.274], [0.496, 5.201, 12.119], [9.032, 5.07, 9.623], [3.39, 10.485, 8.405], [5.527, 7.613, 1.737], [8.407, 1.704, 12.121], [11.473, 9.511, 8.827], [10.487, 4.377, 12.046], [11.907, 11.815, 11.822], [3.869, 4.552, 5.108], [11.401, 2.694, 4.177], [8.258, 12.826, 2.405], [9.837, 4.883, 5.337], [13.452, 11.621, 4.916], [5.963, 6.899, 5.559], [1.286, 9.644, 14.198], [9.616, 2.702, 1.933], [4.545, 0.885, 4.442]], "Se": [[3.869, 7.747, 14.053], [1.602, 12.4, 4.386], [9.999, 11.063, 3.258], [8.179, 14.267, 4.582], [13.685, 0.14, 6.813], [13.773, 13.21, 12.897], [13.653, 9.655, 3.249], [0.489, 6.073, 6.493], [13.808, 0.64, 2.918], [10.987, 1.056, 0.377], [10.96, 11.918, 7.764], [6.845, 4.97, 7.116], [2.526, 6.122, 3.465], [6.906, 6.972, 11.364], [3.92, 7.814, 7.075], [2.588, 12.994, 9.437], [11.024, 8.656, 5.27], [5.855, 10.477, 9.487], [8.28, 10.586, 6.599], [13.389, 9.536, 11.685], [6.309, 11.264, 3.141], [11.993, 6.344, 11.213], [4.518, 12.033, 6.271], [1.913, 2.278, 8.691], [5.166, 1.268, 7.088], [12.384, 7.882, 0.506], [8.08, 5.735, 3.421], [3.02, 9.037, 10.917], [2.511, 3.887, 13.265], [9.314, 9.116, 10.23], [0.551, 9.684, 7.503], [3.236, 10.813, 1.387]]}}, "run_times": ["melt and quench on a learned NEP in LAMMPS, and an anneal on PET-MAD-S 1.6, 6 runs (98 to 102 atoms): 1,358 to 1,856 s each on 4 vCPUs (AMD EPYC).", "r²SCAN+rVV10 relaxation in VASP, 6 runs (98 to 102 atoms): 456 to 1,212 s each on 16 vCPUs (AMD EPYC).", "r²SCAN response to a field in VASP, 2 runs (98 to 102 atoms): 1,421 to 4,073 s each on 16 vCPUs (Intel Xeon).", "r²SCAN+rVV10 force constants in VASP (98 atoms): 621 s on 16 vCPUs (AMD EPYC).", "r²SCAN+rVV10 elastic constants in VASP, 6 runs (98 to 102 atoms): 713 to 1,112 s each on 16 vCPUs (AMD EPYC, Intel Xeon).", "HSE06 levels in VASP, 4 runs (98 to 102 atoms): 173 to 434 s each on 16 vCPUs (AMD EPYC, Intel Xeon).", "r²SCAN optical spectrum in VASP, 4 runs (98 to 102 atoms): 353 to 496 s each on 16 vCPUs (AMD EPYC, Intel Xeon).", "r²SCAN response to a field in VASP, with no result, 2 runs: 5,598 to 15,073 s each on 16 vCPUs (AMD EPYC)."]}